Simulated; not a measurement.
{"formula": "InSb", "space_group": "F-43m", "property": "sound speeds, the Debye temperature, and rough estimates of the thermal conductivity", "method": {"name": "Christoffel's equation for sound, starting from the crystal as relaxed in PBEsol", "program": "dft", "run_in": "PBEsol", "by_quantity": ["Debye temperature, longitudinal speed of sound, transverse speed of sound: PBEsol, from the elastic constants"], "in_general": "The elastic constants, from strained cells in the ground state's own method, give the speeds and the Debye temperature. Cahill's model gives the conductivity of a glass, and Slack's formula a rough one for the crystal, with no scattering calculated and the anharmonicity guessed from Poisson's ratio. In our test on 51 measured crystals, with r²SCAN's elastic constants, Slack's was typically off by a factor of 2.6, either way. The ground state's own program gives the stresses. Our own scripts fit the elastic constants to them, and apply the published formulas."}, "values": {"longitudinal_sound_speed_of_a_polycrystal_in_km/s": 3.53, "shear_sound_speed_of_a_polycrystal_in_km/s": 1.92, "Debye_mean_of_the_sound_speeds_in_km/s": 2.12, "highest_sound_speed_in_any_direction_in_km/s": 3.74, "lowest_sound_speed_in_any_direction_in_km/s": 1.56, "acoustic_impedance_of_a_polycrystal_in_MRayl": 20.0, "Debye_temperature_from_the_elastic_constants_in_K": 194, "least_lattice_thermal_conductivity_at_300_K_by_Cahill's_model_in_W/(m_K)": 0.37, "lattice_thermal_conductivity_at_300_K_by_Slack's_formula_in_W/(m_K)": null}, "structure": {"cell": {"a": 6.519}, "sites": [["In", "4a", 0, 0, 0], ["Sb", "4c", 0.25, 0.25, 0.25]], "relaxed_in": "PBEsol", "starting_structure": "a measured one from the Crystallography Open Database"}, "notes_on_the_results": {"notes": ["Sound, from the elastic constants by the DFT code's PBEsol: in a polycrystal 3.53 km/s lengthwise and 1.92 in shear, from a bulk modulus of 42.7 GPa, a shear modulus of 20.9 GPa and a density of 5.67 g/cm³. Its acoustic impedance is 20.0 MRayl.", "The three waves' speeds in km/s are 3.28, 2.20 and 2.20 along a. Over all directions they range from 1.56 to 3.74.", "Debye temperature: 194 K, from a mean speed of 2.12 km/s, which is over the single crystal's directions and weights the slowest waves most.", "Cahill's model gives 0.37 W/(m K) at 300 K for the conductivity that its lattice would have as a glass, which is roughly the least that it could have.", "In PBEsol it is a metal, whose electrons carry and scatter heat, so Slack's estimate is left out."]}, "run_times": {"this_calculation": ["PBEsol relaxation in a fixed cell for the elastic constants, 2 runs (2 atoms, 18×18×18 k-mesh, 3 steps): 20 s each on 16 vCPUs (Intel Xeon)."]}}